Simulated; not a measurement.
{"formula": "Hf10VSb5", "space_group": "I422", "property": "orbital make-up of the electronic states", "method": {"name": "r²SCAN, with Löwdin's projections of the states", "program": "our DFT code", "known_error": "In our tests on 61 crystals, our DFT code and VASP agreed within 0.05 eV on a centre and 1 point on a share nine times in ten, but another choice of orbitals often changes a share by 10 to 60% of itself, and typically moves a centre by 0.1 eV, or by 0.3 for an early metal's d and 0.7 for a metal's p."}, "notes": ["Our DFT code projects the states on free atoms' orbitals, made orthogonal by Löwdin's method, and our own script averages over energy, so counts and shares are approximate.", "A shell's centre is the mean energy of the middle 80% of its filled states, over all its element's atoms, and its marks are the means around their 10% and 90% points. Its count includes its share of the bonds, so a formally empty shell has one too.", "Energies are from the Fermi level, and states are counted down to −17 eV. A shell may have gaps between its marks, so its centre is a mean and needn't be a level. Weight in a distant band can pull a mark far out, and the centre too.", "Densities of states are of both spins, and are converged to about 5%, except beside narrow peaks and in dips. Those at the Fermi level are averaged over about 0.1 eV, so beside a steep edge they take in its tail.", "The rest of the states lies in shells that aren't named, such as most elements' outer s, or in no orbital, as between the atoms. Most metals' empty p shells aren't projected on, so their neighbours' counts and shares take in part of that weight.", "These states are calculated without spin–orbit coupling, which would split Hf 5d and Sb 5p.", "The remaining notes are on the crystal's structure and ground state.", "r²SCAN can give a metal moments that are too large, or that the real one lacks, and can choose the wrong order."], "structure": {"cell": {"a": 11.017, "c": 5.568}, "sites": [["Hf", "4c", 0, 0.5, 0], ["Hf", "16k", 0.0763, 0.2166, 0.2377], ["V", "2a", 0, 0, 0], ["Sb", "2b", 0, 0, 0.5], ["Sb", "8j", 0.1634, 0.6634, 0.25]], "relaxed_in": "r²SCAN", "starting_structure": "a calculated one from the Materials Project"}, "values": {"filled_shells": {"Hf 5d": {"electrons_per_atom": 3.2, "centre_eV": -1.98, "lower_mark_eV": -6.0, "upper_mark_eV": -0.4}, "V 3d": {"electrons_per_atom": 3.8, "centre_eV": -1.45, "lower_mark_eV": -3.2, "upper_mark_eV": -0.4}, "Sb 5s": {"electrons_per_atom": 1.4, "centre_eV": -10.64, "lower_mark_eV": -11.4, "upper_mark_eV": -8.1}, "Sb 5p": {"electrons_per_atom": 3.6, "centre_eV": -4.09, "lower_mark_eV": -5.9, "upper_mark_eV": -2.1}}, "states_at_the_fermi_level_per_eV_per_atom": 0.66, "mean_states_per_eV_per_atom_in_ranges_from_the_fermi_level": {"−1.5 to 0 eV": 0.89, "−0.3 to 0 eV": 0.69, "0 to 0.3 eV": 0.63, "0 to 1.5 eV": 0.63}, "shares_at_the_fermi_level_percent": {"Hf 5d": 77, "V 3d": 10, "Sb 5p": 4, "Sb 5s": 1, "the rest": 8}, "states_at_the_fermi_level_per_eV_per_atom_of_its_element": {"Hf 5d": 0.82, "V 3d": 1.06, "Sb 5s": 0.013, "Sb 5p": 0.091}}, "ground_state": {"method": "r²SCAN", "program": "our DFT code", "energy_above_hull_meV_per_atom": 0, "magnetic_order": "antiferromagnetic"}, "notes_on_the_results": {"notes": ["Within 1.5 eV of the Fermi level the density of states, per eV and atom and averaged over about 0.1 eV, is highest (1.21) at −0.95 eV. It stays above half of that from −1.88 to +0.28 eV, which reaches beyond those 1.5 eV. Within 1.5 eV of the Fermi level it is lowest (0.52) at +0.55 eV."]}, "run_times": {"this_property": ["Our DFT code, r²SCAN single point with density of states (32 atoms, 100 k-points, 567-point k-mesh for the density of states, spin-polarised): 56 min on 16 vCPUs (Intel Xeon)."]}}